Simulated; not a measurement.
{"formula": "Cu2MnSnSeS3", "space_group": "Cm", "property": "infrared spectrum", "method": {"name": "r²SCAN, from the harmonic vibrations at Γ and the Born charges, with those charges from Berry phases, and with the electronic permittivity in PBEsol+U (U = 3.9 eV on Mn)", "program": "dft", "known_error": "In our tests of r²SCAN on 200 measured infrared and Raman lines of 41 crystals, half of the frequencies were within 1.6% and nine in ten within 7%, soft ones worst, but no intensity was compared with a measurement; none of those tests was on a magnet."}, "notes": ["By symmetry, the optical modes are 12A′ + 9A″, seen in both Raman and infrared spectra.", "Only a few kinds of bond are examined in naming a mode's motion, so it may also stretch others.", "The magnetic order has less symmetry than the atoms, and the modes are averaged over its domains, so any splitting that it causes is left out.", "The lines are at their harmonic, transverse frequencies. Stability away from Γ wasn't calculated. Intensities are areas, averaged over directions and for a mole of the formula as it's written. A relative one has the largest as 100. Brackets give the direction of the field that is absorbed. Only the main shares of the kinetic energy are given.", "The values leave out spin–orbit coupling.", "The remaining notes are on the crystal's structure and ground state.", "r²SCAN can choose the wrong magnetic order, or give one to a crystal that really has none."], "caution": "The crystal's structure or ground state is in some doubt; see the notes after the results.", "values": {"infrared_active_lines": 21, "strongest_line_cm-1": null}, "structure": {"cell": {"a": 7.853, "b": 7.848, "c": 6.73, "beta": 125.52}, "sites": [["Cu", "4b", 0, 0.2354, 0], ["Mn", "2a", 0.4947, 0, 0.4724], ["Sn", "2a", 0.9895, 0, 0.4861], ["Se", "2a", 0.3872, 0, 0.7625], ["S", "2a", 0.8722, 0, 0.7526], ["S", "4b", 0.3579, 0.2505, 0.2166]], "relaxed_in": "r²SCAN", "starting_structure": "a calculated one from the Open Quantum Materials Database"}, "ground_state": {"method": "r²SCAN", "program": "dft", "energy_above_hull_meV_per_atom": 20, "magnetic_order": "antiferromagnetic"}, "notes_on_the_results": {"notes": ["HSE06 gave no electronic permittivity. The response to a field didn't converge with the k-points of our usual mesh, and no finer one was run. So PBEsol stood in for HSE06, with a U of 3.9 eV on Mn. In our tests PBEsol+U's value was 8 to 34% above HSE06's in seven magnets, and 81% in one with a narrow gap, so it doesn't compare well with another crystal's in HSE06. In PBEsol+U the least direct gap is only 0.16 eV, under our limit of 0.3 eV, below which the response to a field may not be converged. So the spectrum's numbers are only as calculated, and none but the number of lines counts as a value.", "The Born charges, as means over directions and each element's atoms, are 0.82 for Cu, 2.00 for Mn, 3.14 for Sn, −1.53 for Se and −1.75 for S. A line's dipole needn't follow from the mean Born charges, since their principal values run from −2.21 to −1.00 for Se and from −2.58 to −1.06 for S.", "The highest longitudinal wave lies at 336 cm⁻¹.", "The remaining notes are on the crystal's structure and ground state.", "Without a U, the gap in r²SCAN of a compound with moments on an open d shell can be several times too narrow."]}, "run_times": {"this_property": ["r²SCAN finite-difference Γ-point phonons with their ground state (16 atoms, 126 k-points, spin-polarised): 74 min on 16 vCPUs (Intel Xeon).", "r²SCAN single point with Berry-phase polarisation, 49 runs (16 atoms, 168 k-points, spin-polarised): 42 s to 2.1 min each on 16 vCPUs, summing to 62 min.", "HSE06 single point (16 atoms, 32 k-points, spin-polarised): 96 s on 16 vCPUs (AMD EPYC).", "HSE06 DFPT permittivity and Born charges with their ground state (16 atoms, 32 k-points, spin-polarised): 85 min on 32 vCPUs (Intel Xeon).", "PBEsol+U single point, 4 runs (16 atoms, spin-polarised): from 16 s (18 k-points, light settings) to 54 s (32 k-points) on 4 vCPUs (Intel Xeon), summing to 2.3 min.", "PBEsol+U single point (16 atoms, 126 k-points, spin-polarised): 40 s on 16 vCPUs (Intel Xeon).", "PBEsol+U search for the lowest filling of the orbitals, 2 runs (16 atoms, 12 k-points, spin-polarised, light settings): 36 to 37 s each on 4 vCPUs (Intel Xeon).", "PBEsol+U single point with band energies, 2 runs (16 atoms, 126 k-points, spin-polarised): 45 s (bands at 7 k-points) and 92 s (bands at 226 k-points) on 16 vCPUs.", "PBEsol+U DFPT permittivity and Born charges with their ground state (16 atoms, 126 k-points, 224-point k-mesh for the density and further k-points of its own for the field's response, spin-polarised): 15 min on 32 vCPUs (Intel Xeon).", "Together these used 91 vCPU-hours."]}}